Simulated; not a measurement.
{"formula": "Hf6Fe5Rh", "space_group": "Immm", "property": "electric field gradients and quadrupole couplings", "method": {"name": "r²SCAN", "program": "dft", "known_error": "In our tests on 74 crystals, none a known magnet or with a U, 83 quadrupole couplings lay typically 10% from the measured ones, but small ones can be far off, and in four salts with nearly degenerate d orbitals Fe's Mössbauer splittings were mostly 1.6 to 3 times too large."}, "notes": ["The gradients are for atoms at rest. Vzz is the tensor's principal value of largest size. A coupling is the size of eQVzz/h, for the isotope's tabulated quadrupole moment Q (Stone, IAEA, INDC(NDS)-0833, 2021). A site's number counts its element's sites in the structure's order.", "Spin–orbit coupling is left out, which can move the gradients at and beside Hf. In our tests it moved some heavy elements' by next to nothing, and Bi's in Bi₂Se₃ by over half.", "The gradients are those of the magnetic state, whose order, uneven filling of the orbitals or slight distortion can give a site a gradient or an asymmetry that the structure's symmetry forbids. Where it makes a site's atoms differ, the largest is given. An NQR line leaves out the hyperfine field of that order, which would split it.", "The remaining notes are on the crystal's structure and ground state.", "r²SCAN puts the magnetic metals Cr, Fe and Co too low in energy beside many of their compounds, so one that has been made can seem unstable, most of all where that element is among its competing phases.", "r²SCAN can give a metal moments that are too large, or that the real one lacks, and can choose the wrong order."], "caution": "Some of these results are doubtful; see the notes after them.", "structure": {"cell": {"a": 4.486, "b": 6.289, "c": 13.45}, "sites": [["Hf", "4g", 0, 0.2434, 0], ["Hf", "8l", 0, 0.2534, 0.3308], ["Fe", "2b", 0, 0.5, 0.5], ["Fe", "4i", 0, 0, 0.1663], ["Fe", "4j", 0.5, 0, 0.3339], ["Rh", "2c", 0.5, 0.5, 0]], "relaxed_in": "r²SCAN", "starting_structure": "a calculated one from the Alexandria database"}, "values": {"sites": {"Hf1": {"Vzz_1e21_V_per_m2": 1.8, "asymmetry": 0.03, "Vzz_axis": "along b", "isotope": "177Hf", "quadrupole_coupling_size_MHz": 147, "highest_NQR_line_MHz": 31.5}, "Hf2": {"Vzz_1e21_V_per_m2": 2.59, "asymmetry": 0.05, "Vzz_axis": "at 62° to its shortest bond (to Fe)", "isotope": "177Hf", "quadrupole_coupling_size_MHz": 211, "highest_NQR_line_MHz": 45.2}, "Fe1": {"Vzz_1e21_V_per_m2": 0.78, "asymmetry": 0.1}, "Fe2": {"Vzz_1e21_V_per_m2": 0.24, "asymmetry": 0.43}, "Fe3": {"Vzz_1e21_V_per_m2": -0.94, "asymmetry": 0.16}, "Rh": {"Vzz_1e21_V_per_m2": -1.65, "asymmetry": 0.63}}}, "ground_state": {"method": "r²SCAN", "program": "dft", "energy_above_hull_meV_per_atom": 46, "magnetic_order": "antiferromagnetic"}, "notes_on_the_results": {"notes": ["At Hf1, a coarser mesh of k-points changes the gradient by 14%.", "At Hf2, a coarser mesh of k-points changes the gradient by 11%.", "At Fe1, Fe2, Fe3 and Rh, a coarser mesh of k-points may change the gradient by up to a quarter, or by 0.04 × 10²¹ V/m² where it is small."]}, "run_times": {"this_property": ["r²SCAN single point with electric field gradients, 2 runs (24 atoms, spin-polarised): 3.6 min (252 k-points) and 4.4 min (480 k-points) on 16 vCPUs (Intel Xeon)."]}}